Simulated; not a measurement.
{"material": "amorphous Ga₀.₆Si₀.₄O₁.₂₄N₀.₃₁ on 4H-SiC", "family": "amorphous insulators on GaN and silicon carbide", "design": {"channel": "4H-SiC", "host": "Ga", "guest": "Si", "share": 0.4, "nitrogen": 0.2}, "what": "one periodic stack of amorphous Ga₀.₆Si₀.₄O₁.₂₄N₀.₃₁ and 4H-SiC(0001), with two interfaces", "formula": "Ga27C120H24N15O66Si138", "method": "Quenched from the melt with the learned potential PET-MAD, and partly relaxed in r²SCAN with the channel's inner planes held. The barriers use this stack's line-up, HSE06 edges for the channel, and dielectric-dependent PBE0 edges for the vibrating glass. The channel is two mirrored halves, whose backs are capped with hydrogen and face each other across a gap.", "check_against_measurements": {"summary": "Barriers for holes were compared with 18 photoemission values from three groups, mostly of simple oxides on GaN. A change of insulator within one group's values was 0.63 eV off, against 1.03 eV for predicting no change, but among the metal oxides alone it was hardly better than predicting no change. Barriers for electrons failed the same check (1.6 eV off, no better than no change), and oxynitrides, the interface's own dipole and the other properties are unchecked.", "properties": {"barrier for holes": {"bar": "missed, with an error in a change of 0.63 eV, where 0.5 was allowed and predicting no change gives 1.03", "least_change_taken_as_resolved": "0.65 eV"}}, "failed": {"barrier for electrons": "an error in a change of 1.63 eV, against a bar of 0.50 and 1.60 for predicting no change"}}, "known_limit": "Against 12 measured cases on GaN and SiC, ten of this method's conduction edges were within about 0.8 eV, as often high as low. MgO's was about 3 eV too low, and that of an oxide of Al and Ti 1.5 eV too high. So a change in the barrier for electrons between insulators was no better than predicting none.", "caveats": ["By our own rule, a cell is partly crystallised if its cations' strongest Bragg peak is over half a perfect crystal's. Glassy ones have 0.15 to 0.4 of it, and some lie between.", "The hybrid's gaps of these glasses can miss those of real films by about 2 eV either way. Silica's is 9.9 eV against a measured 8.9 (Afanas'ev and Stesmans, 2000), and MgO's barriers on GaN are 2.3 eV for holes and 0.1 for electrons, against a measured 1.2 and 2.8 (Supardan and colleagues, 2019)."], "quench_ps": 13.8, "partly_crystallised": false, "strongest_bragg_peak_of_the_cations": 0.19, "barriers_ev": {"electrons": 0.986, "holes": 1.015}, "r2scan_gap_at_one_k_point_ev": 2.155, "largest_force_left_ev_angstrom": 0.051, "structure_from_learned_potential": {"lattice_angstrom": [[9.228, 5.328, 0.0], [-9.228, 5.328, 0.0], [0.0, 0.0, 46.219]], "sites_fractional": [["Si", 0.0032, 0.5057, 0.5918], ["Si", 0.1729, 0.8371, 0.5935], ["Si", 0.0029, 0.9987, 0.591], ["Si", 0.1634, 0.333, 0.5909], ["Si", 0.33, 0.6619, 0.5944], ["Si", 0.3363, 0.1788, 0.5967], ["Si", 0.5044, 0.5037, 0.5933], ["Si", 0.6686, 0.8367, 0.5928], ["Si", 0.5055, 0.0028, 0.5925], ["Si", 0.6726, 0.3353, 0.5936], ["Si", 0.8379, 0.6734, 0.5946], ["Si", 0.8353, 0.1683, 0.5901], ["C", 0.17, 0.67, 0.5791], ["C", 0.3385, 0.0094, 0.5817], ["C", 0.1689, 0.1682, 0.5794], ["C", 0.3343, 0.4985, 0.5797], ["C", 0.4983, 0.831, 0.5799], ["C", 0.5038, 0.3359, 0.5811], ["C", 0.6694, 0.6703, 0.5803], ["C", 0.8365, 0.0007, 0.5785], ["C", 0.6691, 0.1691, 0.5781], ["C", 0.8351, 0.5048, 0.58], ["C", 0.0041, 0.8343, 0.5792], ["C", 0.0004, 0.3366, 0.5782], ["Si", 0.1675, 0.6676, 0.5385], ["Si", 0.3344, 0.0026, 0.5395], ["Si", 0.1678, 0.1668, 0.5383], ["Si", 0.3337, 0.5, 0.5386], ["Si", 0.4991, 0.8323, 0.5388], ["Si", 0.5001, 0.3329, 0.5392], ["Si", 0.6671, 0.6672, 0.5389], ["Si", 0.8336, 0.9997, 0.5378], ["Si", 0.6667, 0.1672, 0.5379], ["Si", 0.8335, 0.5011, 0.5388], ["Si", 0.0004, 0.8328, 0.5384], ["Si", 0.9999, 0.334, 0.5377], ["C", 0.1667, 0.5, 0.5249], ["C", 0.3333, 0.8333, 0.5249], ["C", 0.1667, 1.0, 0.5249], ["C", 0.3333, 0.3333, 0.5249], ["C", 0.5, 0.6667, 0.5249], ["C", 0.5, 0.1667, 0.5249], ["C", 0.6667, 0.5, 0.5249], ["C", 0.8333, 0.8333, 0.5249], ["C", 0.6667, 1.0, 0.5249], ["C", 0.8333, 0.3333, 0.5249], ["C", 0.0, 0.6667, 0.5249], ["C", 0.0, 0.1667, 0.5249], ["Si", 0.1667, 0.5, 0.484], ["Si", 0.3333, 0.8333, 0.484], ["Si", 0.1667, 1.0, 0.484], ["Si", 0.3333, 0.3333, 0.484], ["Si", 0.5, 0.6667, 0.484], ["Si", 0.5, 0.1667, 0.484], ["Si", 0.6667, 0.5, 0.484], ["Si", 0.8333, 0.8333, 0.484], ["Si", 0.6667, 1.0, 0.484], ["Si", 0.8333, 0.3333, 0.484], ["Si", 0.0, 0.6667, 0.484], ["Si", 0.0, 0.1667, 0.484], ["C", 0.1667, 0.6667, 0.4703], ["C", 0.3333, 0.0, 0.4703], ["C", 0.1667, 0.1667, 0.4703], ["C", 0.3333, 0.5, 0.4703], ["C", 0.5, 0.8333, 0.4703], ["C", 0.5, 0.3333, 0.4703], ["C", 0.6667, 0.6667, 0.4703], ["C", 0.8333, 0.0, 0.4703], ["C", 0.6667, 0.1667, 0.4703], ["C", 0.8333, 0.5, 0.4703], ["C", 0.0, 0.8333, 0.4703], ["C", 0.0, 0.3333, 0.4703], ["Si", 0.1667, 0.6667, 0.4295], ["Si", 0.3333, 0.0, 0.4295], ["Si", 0.1667, 0.1667, 0.4295], ["Si", 0.3333, 0.5, 0.4295], ["Si", 0.5, 0.8333, 0.4295], ["Si", 0.5, 0.3333, 0.4295], ["Si", 0.6667, 0.6667, 0.4295], ["Si", 0.8333, 0.0, 0.4295], ["Si", 0.6667, 0.1667, 0.4295], ["Si", 0.8333, 0.5, 0.4295], ["Si", 0.0, 0.8333, 0.4295], ["Si", 0.0, 0.3333, 0.4295], ["C", 1.0, 0.5, 0.416], ["C", 0.1667, 0.8333, 0.416], ["C", 0.0, 0.0, 0.416], ["C", 0.1667, 0.3333, 0.416], ["C", 0.3333, 0.6667, 0.416], ["C", 0.3333, 0.1667, 0.416], ["C", 0.5, 0.5, 0.416], ["C", 0.6667, 0.8333, 0.416], ["C", 0.5, 1.0, 0.416], ["C", 0.6667, 0.3333, 0.416], ["C", 0.8333, 0.6667, 0.416], ["C", 0.8333, 0.1667, 0.416], ["Si", 1.0, 0.5, 0.375], ["Si", 0.1667, 0.8333, 0.375], ["Si", 0.0, 0.0, 0.375], ["Si", 0.1667, 0.3333, 0.375], ["Si", 0.3333, 0.6667, 0.375], ["Si", 0.3333, 0.1667, 0.375], ["Si", 0.5, 0.5, 0.375], ["Si", 0.6667, 0.8333, 0.375], ["Si", 0.5, 1.0, 0.375], ["Si", 0.6667, 0.3333, 0.375], ["Si", 0.8333, 0.6667, 0.375], ["Si", 0.8333, 0.1667, 0.375], ["C", 0.1667, 0.6667, 0.3614], ["C", 0.3333, 0.0, 0.3614], ["C", 0.1667, 0.1667, 0.3614], ["C", 0.3333, 0.5, 0.3614], ["C", 0.5, 0.8333, 0.3614], ["C", 0.5, 0.3333, 0.3614], ["C", 0.6667, 0.6667, 0.3614], ["C", 0.8333, 0.0, 0.3614], ["C", 0.6667, 0.1667, 0.3614], ["C", 0.8333, 0.5, 0.3614], ["C", 0.0, 0.8333, 0.3614], ["C", 0.0, 0.3333, 0.3614], ["H", 0.1667, 0.6667, 0.3382], ["H", 0.3333, 0.0, 0.3382], ["H", 0.1667, 0.1667, 0.3382], ["H", 0.3333, 0.5, 0.3382], ["H", 0.5, 0.8333, 0.3382], ["H", 0.5, 0.3333, 0.3382], ["H", 0.6667, 0.6667, 0.3382], ["H", 0.8333, 0.0, 0.3382], ["H", 0.6667, 0.1667, 0.3382], ["H", 0.8333, 0.5, 0.3382], ["H", 0.0, 0.8333, 0.3382], ["H", 0.0, 0.3333, 0.3382], ["Si", 0.998, 0.5011, 0.0008], ["Si", 0.1576, 0.8342, 0.9992], ["Si", 0.9951, 0.9986, 0.001], ["Si", 0.1671, 0.3347, 0.0002], ["Si", 0.333, 0.6701, 0.0003], ["Si", 0.3295, 0.1684, 0.9993], ["Si", 0.5, 0.5045, 0.0022], ["Si", 0.6652, 0.8405, 0.9981], ["Si", 0.4927, 0.0004, 0.9993], ["Si", 0.6615, 0.338, 0.0003], ["Si", 0.8298, 0.67, 0.9995], ["Si", 0.831, 0.1712, 0.0015], ["C", 0.1646, 0.6694, 0.0126], ["C", 0.3276, 0.9995, 0.0129], ["C", 0.1631, 0.1663, 0.0134], ["C", 0.3324, 0.504, 0.014], ["C", 0.4985, 0.8368, 0.0127], ["C", 0.4964, 0.3348, 0.0144], ["C", 0.6668, 0.6745, 0.0135], ["C", 0.8305, 0.0034, 0.0133], ["C", 0.661, 0.1688, 0.0129], ["C", 0.8312, 0.5027, 0.0132], ["C", 0.9949, 0.833, 0.0144], ["C", 0.9993, 0.3359, 0.0141], ["Si", 0.1664, 0.6673, 0.0543], ["Si", 0.3322, 0.9998, 0.0541], ["Si", 0.1662, 0.1666, 0.0544], ["Si", 0.3332, 0.5007, 0.0548], ["Si", 0.5, 0.8339, 0.0542], ["Si", 0.4993, 0.3331, 0.0548], ["Si", 0.6673, 0.6689, 0.0544], ["Si", 0.8327, 0.0002, 0.0545], ["Si", 0.6651, 0.1671, 0.0544], ["Si", 0.8329, 0.5006, 0.0545], ["Si", 0.9991, 0.833, 0.0548], ["Si", 0.0001, 0.3338, 0.0548], ["C", 0.1667, 0.5, 0.068], ["C", 0.3333, 0.8333, 0.068], ["C", 0.1667, 1.0, 0.068], ["C", 0.3333, 0.3333, 0.068], ["C", 0.5, 0.6667, 0.068], ["C", 0.5, 0.1667, 0.068], ["C", 0.6667, 0.5, 0.068], ["C", 0.8333, 0.8333, 0.068], ["C", 0.6667, 1.0, 0.068], ["C", 0.8333, 0.3333, 0.068], ["C", 0.0, 0.6667, 0.068], ["C", 0.0, 0.1667, 0.068], ["Si", 0.1667, 0.5, 0.109], ["Si", 0.3333, 0.8333, 0.109], ["Si", 0.1667, 1.0, 0.109], ["Si", 0.3333, 0.3333, 0.109], ["Si", 0.5, 0.6667, 0.109], ["Si", 0.5, 0.1667, 0.109], ["Si", 0.6667, 0.5, 0.109], ["Si", 0.8333, 0.8333, 0.109], ["Si", 0.6667, 1.0, 0.109], ["Si", 0.8333, 0.3333, 0.109], ["Si", 0.0, 0.6667, 0.109], ["Si", 0.0, 0.1667, 0.109], ["C", 0.1667, 0.6667, 0.1226], ["C", 0.3333, 0.0, 0.1226], ["C", 0.1667, 0.1667, 0.1226], ["C", 0.3333, 0.5, 0.1226], ["C", 0.5, 0.8333, 0.1226], ["C", 0.5, 0.3333, 0.1226], ["C", 0.6667, 0.6667, 0.1226], ["C", 0.8333, 0.0, 0.1226], ["C", 0.6667, 0.1667, 0.1226], ["C", 0.8333, 0.5, 0.1226], ["C", 0.0, 0.8333, 0.1226], ["C", 0.0, 0.3333, 0.1226], ["Si", 0.1667, 0.6667, 0.1634], ["Si", 0.3333, 0.0, 0.1634], ["Si", 0.1667, 0.1667, 0.1634], ["Si", 0.3333, 0.5, 0.1634], ["Si", 0.5, 0.8333, 0.1634], ["Si", 0.5, 0.3333, 0.1634], ["Si", 0.6667, 0.6667, 0.1634], ["Si", 0.8333, 0.0, 0.1634], ["Si", 0.6667, 0.1667, 0.1634], ["Si", 0.8333, 0.5, 0.1634], ["Si", 0.0, 0.8333, 0.1634], ["Si", 0.0, 0.3333, 0.1634], ["C", 1.0, 0.5, 0.1769], ["C", 0.1667, 0.8333, 0.1769], ["C", 0.0, 0.0, 0.1769], ["C", 0.1667, 0.3333, 0.1769], ["C", 0.3333, 0.6667, 0.1769], ["C", 0.3333, 0.1667, 0.1769], ["C", 0.5, 0.5, 0.1769], ["C", 0.6667, 0.8333, 0.1769], ["C", 0.5, 1.0, 0.1769], ["C", 0.6667, 0.3333, 0.1769], ["C", 0.8333, 0.6667, 0.1769], ["C", 0.8333, 0.1667, 0.1769], ["Si", 1.0, 0.5, 0.2179], ["Si", 0.1667, 0.8333, 0.2179], ["Si", 0.0, 0.0, 0.2179], ["Si", 0.1667, 0.3333, 0.2179], ["Si", 0.3333, 0.6667, 0.2179], ["Si", 0.3333, 0.1667, 0.2179], ["Si", 0.5, 0.5, 0.2179], ["Si", 0.6667, 0.8333, 0.2179], ["Si", 0.5, 1.0, 0.2179], ["Si", 0.6667, 0.3333, 0.2179], ["Si", 0.8333, 0.6667, 0.2179], ["Si", 0.8333, 0.1667, 0.2179], ["C", 0.1667, 0.6667, 0.2316], ["C", 0.3333, 0.0, 0.2316], ["C", 0.1667, 0.1667, 0.2316], ["C", 0.3333, 0.5, 0.2316], ["C", 0.5, 0.8333, 0.2316], ["C", 0.5, 0.3333, 0.2316], ["C", 0.6667, 0.6667, 0.2316], ["C", 0.8333, 0.0, 0.2316], ["C", 0.6667, 0.1667, 0.2316], ["C", 0.8333, 0.5, 0.2316], ["C", 0.0, 0.8333, 0.2316], ["C", 0.0, 0.3333, 0.2316], ["H", 0.1667, 0.6667, 0.2547], ["H", 0.3333, 0.0, 0.2547], ["H", 0.1667, 0.1667, 0.2547], ["H", 0.3333, 0.5, 0.2547], ["H", 0.5, 0.8333, 0.2547], ["H", 0.5, 0.3333, 0.2547], ["H", 0.6667, 0.6667, 0.2547], ["H", 0.8333, 0.0, 0.2547], ["H", 0.6667, 0.1667, 0.2547], ["H", 0.8333, 0.5, 0.2547], ["H", 0.0, 0.8333, 0.2547], ["H", 0.0, 0.3333, 0.2547], ["N", 0.9605, 0.1357, 0.914], ["Ga", 0.4762, 0.1647, 0.9425], ["Si", 0.422, 0.3867, 0.6537], ["O", 0.2476, 0.4537, 0.7327], ["Ga", 0.3889, 0.4611, 0.8449], ["O", 0.2812, 0.5653, 0.8586], ["O", 0.2238, 0.2911, 0.8312], ["O", 0.0469, 0.6627, 0.7324], ["O", 0.6109, 0.2212, 0.691], ["N", 0.7062, 0.0469, 0.6763], ["O", 0.6325, 0.9924, 0.918], ["O", 0.6802, 0.1073, 0.8649], ["O", 0.3331, 0.6746, 0.9639], ["Ga", 0.9598, 0.4074, 0.8348], ["Ga", 0.6442, 0.7365, 0.8259], ["Si", 0.7134, 0.2309, 0.7906], ["Ga", 0.0067, 0.6127, 0.695], ["O", 0.4043, 0.9583, 0.6771], ["Si", 0.6539, 0.1361, 0.8971], ["Si", 0.725, 0.7901, 0.7166], ["N", 0.7383, 0.6494, 0.8065], ["Si", 0.2203, 0.6063, 0.8879], ["O", 0.8455, 0.246, 0.8133], ["O", 0.6632, 0.8645, 0.9621], ["O", 0.5441, 0.8831, 0.7754], ["O", 0.1736, 0.6332, 0.678], ["O", 0.572, 0.651, 0.8621], ["Ga", 0.8035, 0.0331, 0.9389], ["O", 0.5709, 0.101, 0.8067], ["O", 0.4898, 0.499, 0.753], ["Ga", 0.9467, 0.7922, 0.8108], ["Ga", 0.175, 0.5, 0.9465], ["Ga", 0.9231, 0.8215, 0.6587], ["O", 0.5366, 0.0046, 0.6273], ["O", 0.6833, 0.8673, 0.6282], ["O", 0.8246, 0.179, 0.9659], ["N", 0.1766, 0.3443, 0.9639], ["N", 0.6963, 0.9295, 0.8225], ["O", 0.8192, 0.4828, 0.6805], ["Ga", 0.8213, 0.0935, 0.844], ["Ga", 0.6727, 0.5164, 0.7649], ["Ga", 0.8452, 0.3721, 0.6494], ["N", 0.6997, 0.3825, 0.7895], ["O", 0.1212, 0.8254, 0.9641], ["O", 0.7359, 0.1558, 0.7616], ["Ga", 0.9891, 0.7876, 0.7455], ["Si", 0.1416, 0.117, 0.8363], ["Ga", 0.3783, 0.5612, 0.77], ["O", 0.6774, 0.4312, 0.7299], ["O", 0.3178, 0.434, 0.6726], ["O", 0.4794, 0.996, 0.963], ["O", 0.2834, 0.6579, 0.7761], ["Si", 0.5497, 0.9391, 0.8094], ["N", 0.8152, 0.2856, 0.9096], ["O", 0.5286, 0.4076, 0.6818], ["O", 0.0944, 0.5557, 0.8142], ["Si", 0.6418, 0.9901, 0.7496], ["Si", 0.6591, 0.5183, 0.9494], ["O", 0.683, 0.3311, 0.6289], ["O", 0.8228, 0.1559, 0.6259], ["Ga", 0.4142, 0.4993, 0.711], ["O", 0.0096, 0.4139, 0.759], ["O", 0.9788, 0.3489, 0.6712], ["O", 0.8535, 0.4926, 0.8474], ["O", 0.252, 0.2065, 0.9031], ["Si", 0.9519, 0.6462, 0.8669], ["O", 0.5868, 0.4848, 0.9184], ["Ga", 0.9113, 0.1613, 0.6868], ["Si", 0.0812, 0.331, 0.7439], ["Si", 0.6586, 0.3858, 0.6976], ["Ga", 0.6806, 0.4566, 0.8248], ["O", 0.1358, 0.3103, 0.627], ["N", 0.663, 0.3553, 0.9618], ["O", 0.0002, 0.7856, 0.8473], ["N", 0.1279, 0.4522, 0.9085], ["O", 0.3105, 0.6351, 0.629], ["O", 0.7923, 0.7145, 0.7393], ["Si", 0.6812, 0.0102, 0.641], ["Si", 0.5585, 0.049, 0.6923], ["O", 0.5362, 0.9929, 0.7251], ["Si", 0.0837, 0.0789, 0.7728], ["O", 0.8348, 0.6273, 0.8908], ["O", 0.9917, 0.0576, 0.8567], ["O", 0.0197, 0.0075, 0.6275], ["O", 0.0974, 0.6461, 0.8776], ["Ga", 0.4052, 0.2033, 0.8765], ["N", 0.5042, 0.1499, 0.9037], ["N", 0.3293, 0.1682, 0.9626], ["O", 0.066, 0.1376, 0.6743], ["O", 0.4009, 0.8437, 0.8266], ["O", 0.9757, 0.9699, 0.9655], ["O", 0.0264, 0.7342, 0.7816], ["O", 0.0065, 0.4996, 0.6271], ["O", 0.4296, 0.5845, 0.8109], ["Ga", 0.2399, 0.2474, 0.9409], ["O", 0.824, 0.8459, 0.6877], ["O", 0.5576, 0.6839, 0.7077], ["O", 0.1246, 0.2423, 0.7686], ["N", 0.0645, 0.0105, 0.8052], ["O", 0.8435, 0.6916, 0.6295], ["O", 0.1784, 0.8435, 0.628], ["O", 0.9734, 0.2907, 0.863], ["Ga", 0.1684, 0.4897, 0.6535], ["O", 0.9996, 0.4916, 0.9644], ["Si", 0.9743, 0.2919, 0.8988], ["Ga", 0.6431, 0.5474, 0.8817], ["Ga", 0.2361, 0.8216, 0.6634], ["Si", 0.9836, 0.8322, 0.9484], ["O", 0.0571, 0.7987, 0.6799], ["Ga", 0.8253, 0.3464, 0.9465], ["Si", 0.136, 0.1667, 0.6433], ["O", 0.5109, 0.5046, 0.6289], ["O", 0.0158, 0.8854, 0.9158], ["O", 0.3435, 0.7314, 0.9085], ["O", 0.7392, 0.9277, 0.7352], ["O", 0.0706, 0.9855, 0.7453], ["O", 0.972, 0.2076, 0.7231], ["Ga", 0.2911, 0.6548, 0.8203], ["Ga", 0.4675, 0.8419, 0.9374], ["N", 0.8251, 0.6707, 0.9606], ["Ga", 0.0565, 0.0508, 0.8948], ["Ga", 0.0867, 0.5984, 0.772], ["O", 0.5241, 0.5141, 0.9674], ["N", 0.5234, 0.386, 0.8553], ["O", 0.2445, 0.0763, 0.8553], ["N", 0.3165, 0.2166, 0.6356]]}, "structure_after_r2scan": {"lattice_angstrom": [[9.228, 5.328, 0.0], [-9.228, 5.328, 0.0], [0.0, 0.0, 46.219]], "sites_fractional": [["Si", 0.0028, 0.5029, 0.5921], ["Si", 0.1723, 0.8341, 0.594], ["Si", 0.0033, 0.9974, 0.5907], ["Si", 0.1636, 0.3304, 0.5908], ["Si", 0.3299, 0.6597, 0.5945], ["Si", 0.3368, 0.1758, 0.5961], ["Si", 0.505, 0.5012, 0.5934], ["Si", 0.6687, 0.8352, 0.5926], ["Si", 0.5057, 0.0006, 0.5926], ["Si", 0.6725, 0.3328, 0.5936], ["Si", 0.838, 0.6707, 0.5944], ["Si", 0.8349, 0.1663, 0.5899], ["C", 0.1696, 0.6677, 0.5792], ["C", 0.3382, 0.0062, 0.5818], ["C", 0.1694, 0.1666, 0.5789], ["C", 0.3349, 0.4966, 0.5799], ["C", 0.4981, 0.8292, 0.5798], ["C", 0.5043, 0.3342, 0.5807], ["C", 0.6694, 0.6686, 0.5803], ["C", 0.8368, 0.9995, 0.5784], ["C", 0.6688, 0.167, 0.5779], ["C", 0.8352, 0.5026, 0.5799], ["C", 0.0043, 0.8326, 0.5792], ["C", 0.0006, 0.3345, 0.5782], ["Si", 0.1672, 0.6671, 0.5387], ["Si", 0.3344, 0.0019, 0.5395], ["Si", 0.1678, 0.1666, 0.5382], ["Si", 0.3338, 0.4996, 0.5387], ["Si", 0.4989, 0.8318, 0.5389], ["Si", 0.5003, 0.3326, 0.5392], ["Si", 0.667, 0.6669, 0.5389], ["Si", 0.8337, 0.9995, 0.5379], ["Si", 0.6666, 0.1669, 0.5379], ["Si", 0.8335, 0.5008, 0.5389], ["Si", 0.0006, 0.8324, 0.5385], ["Si", 0.9999, 0.3337, 0.5378], ["C", 0.1667, 0.5, 0.5249], ["C", 0.3333, 0.8333, 0.5249], ["C", 0.1667, 1.0, 0.5249], ["C", 0.3333, 0.3333, 0.5249], ["C", 0.5, 0.6667, 0.5249], ["C", 0.5, 0.1667, 0.5249], ["C", 0.6667, 0.5, 0.5249], ["C", 0.8333, 0.8333, 0.5249], ["C", 0.6667, 1.0, 0.5249], ["C", 0.8333, 0.3333, 0.5249], ["C", 0.0, 0.6667, 0.5249], ["C", 0.0, 0.1667, 0.5249], ["Si", 0.1667, 0.5, 0.484], ["Si", 0.3333, 0.8333, 0.484], ["Si", 0.1667, 1.0, 0.484], ["Si", 0.3333, 0.3333, 0.484], ["Si", 0.5, 0.6667, 0.484], ["Si", 0.5, 0.1667, 0.484], ["Si", 0.6667, 0.5, 0.484], ["Si", 0.8333, 0.8333, 0.484], ["Si", 0.6667, 1.0, 0.484], ["Si", 0.8333, 0.3333, 0.484], ["Si", 0.0, 0.6667, 0.484], ["Si", 0.0, 0.1667, 0.484], ["C", 0.1667, 0.6667, 0.4703], ["C", 0.3333, 0.0, 0.4703], ["C", 0.1667, 0.1667, 0.4703], ["C", 0.3333, 0.5, 0.4703], ["C", 0.5, 0.8333, 0.4703], ["C", 0.5, 0.3333, 0.4703], ["C", 0.6667, 0.6667, 0.4703], ["C", 0.8333, 0.0, 0.4703], ["C", 0.6667, 0.1667, 0.4703], ["C", 0.8333, 0.5, 0.4703], ["C", 0.0, 0.8333, 0.4703], ["C", 0.0, 0.3333, 0.4703], ["Si", 0.1667, 0.6667, 0.4295], ["Si", 0.3333, 0.0, 0.4295], ["Si", 0.1667, 0.1667, 0.4295], ["Si", 0.3333, 0.5, 0.4295], ["Si", 0.5, 0.8333, 0.4295], ["Si", 0.5, 0.3333, 0.4295], ["Si", 0.6667, 0.6667, 0.4295], ["Si", 0.8333, 0.0, 0.4295], ["Si", 0.6667, 0.1667, 0.4295], ["Si", 0.8333, 0.5, 0.4295], ["Si", 0.0, 0.8333, 0.4295], ["Si", 0.0, 0.3333, 0.4295], ["C", 1.0, 0.5, 0.416], ["C", 0.1667, 0.8333, 0.416], ["C", 0.0, 0.0, 0.416], ["C", 0.1667, 0.3333, 0.416], ["C", 0.3333, 0.6667, 0.416], ["C", 0.3333, 0.1667, 0.416], ["C", 0.5, 0.5, 0.416], ["C", 0.6667, 0.8333, 0.416], ["C", 0.5, 1.0, 0.416], ["C", 0.6667, 0.3333, 0.416], ["C", 0.8333, 0.6667, 0.416], ["C", 0.8333, 0.1667, 0.416], ["Si", 1.0, 0.5, 0.375], ["Si", 0.1667, 0.8333, 0.375], ["Si", 0.0, 0.0, 0.375], ["Si", 0.1667, 0.3333, 0.375], ["Si", 0.3333, 0.6667, 0.375], ["Si", 0.3333, 0.1667, 0.375], ["Si", 0.5, 0.5, 0.375], ["Si", 0.6667, 0.8333, 0.375], ["Si", 0.5, 1.0, 0.375], ["Si", 0.6667, 0.3333, 0.375], ["Si", 0.8333, 0.6667, 0.375], ["Si", 0.8333, 0.1667, 0.375], ["C", 0.1667, 0.6667, 0.3614], ["C", 0.3333, 0.0, 0.3614], ["C", 0.1667, 0.1667, 0.3614], ["C", 0.3333, 0.5, 0.3614], ["C", 0.5, 0.8333, 0.3614], ["C", 0.5, 0.3333, 0.3614], ["C", 0.6667, 0.6667, 0.3614], ["C", 0.8333, 0.0, 0.3614], ["C", 0.6667, 0.1667, 0.3614], ["C", 0.8333, 0.5, 0.3614], ["C", 0.0, 0.8333, 0.3614], ["C", 0.0, 0.3333, 0.3614], ["H", 0.1667, 0.6667, 0.3382], ["H", 0.3333, 0.0, 0.3382], ["H", 0.1667, 0.1667, 0.3382], ["H", 0.3333, 0.5, 0.3382], ["H", 0.5, 0.8333, 0.3382], ["H", 0.5, 0.3333, 0.3382], ["H", 0.6667, 0.6667, 0.3382], ["H", 0.8333, 0.0, 0.3382], ["H", 0.6667, 0.1667, 0.3382], ["H", 0.8333, 0.5, 0.3382], ["H", 0.0, 0.8333, 0.3382], ["H", 0.0, 0.3333, 0.3382], ["Si", 0.9982, 0.4983, 0.0005], ["Si", 0.158, 0.8317, 0.9992], ["Si", 0.9945, 0.9953, 0.0009], ["Si", 0.1669, 0.3317, 0.0001], ["Si", 0.333, 0.6675, 0.0003], ["Si", 0.3291, 0.1655, 0.9987], ["Si", 0.5, 0.5014, 0.0019], ["Si", 0.6644, 0.8365, 0.9985], ["Si", 0.4931, 0.9971, 0.9991], ["Si", 0.6619, 0.3345, 0.0001], ["Si", 0.8294, 0.6665, 0.9996], ["Si", 0.8314, 0.1679, 0.0014], ["C", 0.1646, 0.667, 0.0126], ["C", 0.3282, 0.9974, 0.0127], ["C", 0.1625, 0.163, 0.0133], ["C", 0.3327, 0.5014, 0.014], ["C", 0.4983, 0.8341, 0.0129], ["C", 0.4962, 0.3318, 0.0142], ["C", 0.6664, 0.6712, 0.0137], ["C", 0.8305, 0.0004, 0.0134], ["C", 0.6615, 0.1659, 0.0129], ["C", 0.8314, 0.4999, 0.0132], ["C", 0.995, 0.8307, 0.0144], ["C", 0.9991, 0.3334, 0.0142], ["Si", 0.1663, 0.6668, 0.0542], ["Si", 0.3322, 0.9994, 0.0539], ["Si", 0.1661, 0.1658, 0.0542], ["Si", 0.3333, 0.5004, 0.0546], ["Si", 0.4998, 0.8333, 0.0542], ["Si", 0.4992, 0.3324, 0.0546], ["Si", 0.6672, 0.6683, 0.0544], ["Si", 0.8328, 0.9997, 0.0544], ["Si", 0.6651, 0.1665, 0.0542], ["Si", 0.8329, 0.5, 0.0543], ["Si", 0.999, 0.8325, 0.0548], ["Si", 0.0, 0.3333, 0.0546], ["C", 0.1667, 0.5, 0.068], ["C", 0.3333, 0.8333, 0.068], ["C", 0.1667, 1.0, 0.068], ["C", 0.3333, 0.3333, 0.068], ["C", 0.5, 0.6667, 0.068], ["C", 0.5, 0.1667, 0.068], ["C", 0.6667, 0.5, 0.068], ["C", 0.8333, 0.8333, 0.068], ["C", 0.6667, 1.0, 0.068], ["C", 0.8333, 0.3333, 0.068], ["C", 0.0, 0.6667, 0.068], ["C", 0.0, 0.1667, 0.068], ["Si", 0.1667, 0.5, 0.109], ["Si", 0.3333, 0.8333, 0.109], ["Si", 0.1667, 1.0, 0.109], ["Si", 0.3333, 0.3333, 0.109], ["Si", 0.5, 0.6667, 0.109], ["Si", 0.5, 0.1667, 0.109], ["Si", 0.6667, 0.5, 0.109], ["Si", 0.8333, 0.8333, 0.109], ["Si", 0.6667, 1.0, 0.109], ["Si", 0.8333, 0.3333, 0.109], ["Si", 0.0, 0.6667, 0.109], ["Si", 0.0, 0.1667, 0.109], ["C", 0.1667, 0.6667, 0.1226], ["C", 0.3333, 0.0, 0.1226], ["C", 0.1667, 0.1667, 0.1226], ["C", 0.3333, 0.5, 0.1226], ["C", 0.5, 0.8333, 0.1226], ["C", 0.5, 0.3333, 0.1226], ["C", 0.6667, 0.6667, 0.1226], ["C", 0.8333, 0.0, 0.1226], ["C", 0.6667, 0.1667, 0.1226], ["C", 0.8333, 0.5, 0.1226], ["C", 0.0, 0.8333, 0.1226], ["C", 0.0, 0.3333, 0.1226], ["Si", 0.1667, 0.6667, 0.1634], ["Si", 0.3333, 0.0, 0.1634], ["Si", 0.1667, 0.1667, 0.1634], ["Si", 0.3333, 0.5, 0.1634], ["Si", 0.5, 0.8333, 0.1634], ["Si", 0.5, 0.3333, 0.1634], ["Si", 0.6667, 0.6667, 0.1634], ["Si", 0.8333, 0.0, 0.1634], ["Si", 0.6667, 0.1667, 0.1634], ["Si", 0.8333, 0.5, 0.1634], ["Si", 0.0, 0.8333, 0.1634], ["Si", 0.0, 0.3333, 0.1634], ["C", 1.0, 0.5, 0.1769], ["C", 0.1667, 0.8333, 0.1769], ["C", 0.0, 0.0, 0.1769], ["C", 0.1667, 0.3333, 0.1769], ["C", 0.3333, 0.6667, 0.1769], ["C", 0.3333, 0.1667, 0.1769], ["C", 0.5, 0.5, 0.1769], ["C", 0.6667, 0.8333, 0.1769], ["C", 0.5, 1.0, 0.1769], ["C", 0.6667, 0.3333, 0.1769], ["C", 0.8333, 0.6667, 0.1769], ["C", 0.8333, 0.1667, 0.1769], ["Si", 1.0, 0.5, 0.2179], ["Si", 0.1667, 0.8333, 0.2179], ["Si", 0.0, 0.0, 0.2179], ["Si", 0.1667, 0.3333, 0.2179], ["Si", 0.3333, 0.6667, 0.2179], ["Si", 0.3333, 0.1667, 0.2179], ["Si", 0.5, 0.5, 0.2179], ["Si", 0.6667, 0.8333, 0.2179], ["Si", 0.5, 1.0, 0.2179], ["Si", 0.6667, 0.3333, 0.2179], ["Si", 0.8333, 0.6667, 0.2179], ["Si", 0.8333, 0.1667, 0.2179], ["C", 0.1667, 0.6667, 0.2316], ["C", 0.3333, 0.0, 0.2316], ["C", 0.1667, 0.1667, 0.2316], ["C", 0.3333, 0.5, 0.2316], ["C", 0.5, 0.8333, 0.2316], ["C", 0.5, 0.3333, 0.2316], ["C", 0.6667, 0.6667, 0.2316], ["C", 0.8333, 0.0, 0.2316], ["C", 0.6667, 0.1667, 0.2316], ["C", 0.8333, 0.5, 0.2316], ["C", 0.0, 0.8333, 0.2316], ["C", 0.0, 0.3333, 0.2316], ["H", 0.1667, 0.6667, 0.2547], ["H", 0.3333, 0.0, 0.2547], ["H", 0.1667, 0.1667, 0.2547], ["H", 0.3333, 0.5, 0.2547], ["H", 0.5, 0.8333, 0.2547], ["H", 0.5, 0.3333, 0.2547], ["H", 0.6667, 0.6667, 0.2547], ["H", 0.8333, 0.0, 0.2547], ["H", 0.6667, 0.1667, 0.2547], ["H", 0.8333, 0.5, 0.2547], ["H", 0.0, 0.8333, 0.2547], ["H", 0.0, 0.3333, 0.2547], ["N", 0.9777, 0.1318, 0.9153], ["Ga", 0.4743, 0.1568, 0.9424], ["Si", 0.4251, 0.3794, 0.6534], ["O", 0.2542, 0.4325, 0.7325], ["Ga", 0.3948, 0.4422, 0.8451], ["O", 0.2898, 0.5478, 0.8588], ["O", 0.231, 0.2707, 0.8308], ["O", 0.0438, 0.6309, 0.7324], ["O", 0.5877, 0.1964, 0.6923], ["N", 0.7086, 0.043, 0.6763], ["O", 0.6419, 0.9839, 0.9181], ["O", 0.6875, 0.0941, 0.8652], ["O", 0.334, 0.6716, 0.964], ["Ga", 0.9647, 0.3879, 0.8349], ["Ga", 0.6493, 0.7162, 0.8252], ["Si", 0.7187, 0.2104, 0.7912], ["Ga", 0.0044, 0.5819, 0.695], ["O", 0.4039, 0.9287, 0.6774], ["Si", 0.6597, 0.1254, 0.8973], ["Si", 0.7323, 0.7761, 0.7166], ["N", 0.7416, 0.6273, 0.8054], ["Si", 0.2315, 0.5961, 0.8876], ["O", 0.8507, 0.2252, 0.8137], ["O", 0.6623, 0.8577, 0.9625], ["O", 0.5479, 0.863, 0.7757], ["O", 0.1765, 0.6152, 0.6785], ["O", 0.5847, 0.6343, 0.8616], ["Ga", 0.8139, 0.0279, 0.9394], ["O", 0.5757, 0.0807, 0.8071], ["O", 0.498, 0.4846, 0.7529], ["Ga", 0.9509, 0.7702, 0.8104], ["Ga", 0.1787, 0.4971, 0.9467], ["Ga", 0.9236, 0.8001, 0.6599], ["O", 0.5374, 0.003, 0.6273], ["O", 0.6834, 0.8654, 0.6279], ["O", 0.8264, 0.1729, 0.9658], ["N", 0.1771, 0.3403, 0.9639], ["N", 0.6987, 0.9087, 0.8229], ["O", 0.8139, 0.4565, 0.6805], ["Ga", 0.8237, 0.0731, 0.8442], ["Ga", 0.6778, 0.4971, 0.7654], ["Ga", 0.8454, 0.3545, 0.6483], ["N", 0.7048, 0.3616, 0.7896], ["O", 0.1211, 0.8219, 0.9642], ["O", 0.7394, 0.1356, 0.762], ["Ga", 0.9946, 0.7634, 0.7449], ["Si", 0.1419, 0.0971, 0.8362], ["Ga", 0.3827, 0.5397, 0.7703], ["O", 0.6797, 0.4136, 0.7301], ["O", 0.3218, 0.4277, 0.672], ["O", 0.4814, 0.9906, 0.9629], ["O", 0.2874, 0.6357, 0.776], ["Si", 0.5533, 0.9184, 0.8098], ["N", 0.8215, 0.2744, 0.9097], ["O", 0.5278, 0.3961, 0.6823], ["O", 0.0988, 0.5368, 0.8144], ["Si", 0.6448, 0.9707, 0.75], ["Si", 0.6599, 0.5116, 0.9492], ["O", 0.6831, 0.3255, 0.6286], ["O", 0.8218, 0.155, 0.626], ["Ga", 0.4235, 0.4856, 0.7112], ["O", 0.0182, 0.3888, 0.7606], ["O", 0.9808, 0.3375, 0.6714], ["O", 0.8591, 0.4742, 0.8472], ["O", 0.2586, 0.1991, 0.9027], ["Si", 0.9575, 0.6266, 0.867], ["O", 0.5893, 0.4806, 0.9182], ["Ga", 0.9149, 0.1497, 0.6871], ["Si", 0.0895, 0.3091, 0.7442], ["Si", 0.6543, 0.3653, 0.6979], ["Ga", 0.6864, 0.4373, 0.8248], ["O", 0.1362, 0.3046, 0.6269], ["N", 0.664, 0.3494, 0.9615], ["O", 0.993, 0.7642, 0.8477], ["N", 0.1348, 0.4454, 0.9088], ["O", 0.309, 0.6327, 0.6291], ["O", 0.8005, 0.6989, 0.7381], ["Si", 0.6806, 0.0066, 0.6411], ["Si", 0.5549, 0.0299, 0.693], ["O", 0.5381, 0.9733, 0.7257], ["Si", 0.0932, 0.0558, 0.7726], ["O", 0.8424, 0.6006, 0.892], ["O", 0.9904, 0.0414, 0.8561], ["O", 0.0226, 0.0061, 0.6267], ["O", 0.1099, 0.6362, 0.876], ["Ga", 0.4056, 0.1878, 0.8771], ["N", 0.5088, 0.138, 0.904], ["N", 0.3267, 0.1631, 0.9619], ["O", 0.0725, 0.132, 0.6742], ["O", 0.4029, 0.8228, 0.8264], ["O", 0.9722, 0.9628, 0.9653], ["O", 0.0299, 0.7114, 0.7813], ["O", 0.0048, 0.4923, 0.6273], ["O", 0.4342, 0.5634, 0.811], ["Ga", 0.2256, 0.233, 0.9402], ["O", 0.8306, 0.8392, 0.6876], ["O", 0.5658, 0.6697, 0.7073], ["O", 0.1362, 0.2194, 0.7679], ["N", 0.0699, 0.9888, 0.8053], ["O", 0.843, 0.6845, 0.6293], ["O", 0.178, 0.8382, 0.6286], ["O", 0.9823, 0.2783, 0.8637], ["Ga", 0.1753, 0.4773, 0.6538], ["O", 0.0002, 0.4873, 0.9642], ["Si", 0.9827, 0.2838, 0.8993], ["Ga", 0.6521, 0.5294, 0.8814], ["Ga", 0.2344, 0.7986, 0.6628], ["Si", 0.9823, 0.8244, 0.9484], ["O", 0.0533, 0.7701, 0.6803], ["Ga", 0.8269, 0.3397, 0.9462], ["Si", 0.1391, 0.1605, 0.643], ["O", 0.5141, 0.4994, 0.6289], ["O", 0.013, 0.8743, 0.9156], ["O", 0.3551, 0.7223, 0.9082], ["O", 0.7441, 0.911, 0.7356], ["O", 0.0804, 0.9616, 0.7453], ["O", 0.9774, 0.188, 0.7234], ["Ga", 0.2955, 0.6336, 0.8202], ["Ga", 0.477, 0.8349, 0.9378], ["N", 0.825, 0.6652, 0.9608], ["Ga", 0.0652, 0.0407, 0.8938], ["Ga", 0.0899, 0.5746, 0.7722], ["O", 0.5263, 0.5096, 0.9673], ["N", 0.5278, 0.3666, 0.8552], ["O", 0.2367, 0.0539, 0.8577], ["N", 0.3189, 0.2126, 0.6348]]}, "definitions": "The barrier for holes is the channel's valence edge less the insulator's, and that for electrons is the insulator's conduction edge less the channel's. By our own rule, the glass's valence edge passes over one filled level for every 20 anions, which in oxides usually puts it 0.2 to 0.7 eV under the highest, and with nitrogen can put it further. Its conduction edge passes over up to as many empty levels that are spread over fewer than ten atoms.", "run_times": ["r²SCAN and HSE06 on the channel's crystal (8 atoms): 8 s on 16 vCPUs (Intel Xeon).", "melt, quench and vibrations of the glass with PET-MAD, 6 runs (122 atoms): 2,170 to 2,430 s each on 4 vCPUs (AMD EPYC).", "r²SCAN relaxation of the glass in the DFT code, 6 runs (122 atoms): 213 to 1,553 s each on 16 vCPUs (AMD EPYC, Intel Xeon).", "levels of the glass in the DFT code, once with HSE06 and twice with dielectric-dependent PBE0, 6 runs (122 atoms): 435 to 657 s each on 16 vCPUs (AMD EPYC, Intel Xeon).", "melt and quench of the insulator on the channel with PET-MAD, 10 runs (294 atoms): 755 to 1,764 s each on 16 vCPUs (AMD EPYC, Intel Xeon).", "r²SCAN relaxation of the stack in the DFT code, 10 runs (390 atoms): 219 to 410 s each on 16 vCPUs (AMD EPYC, Intel Xeon)."]}